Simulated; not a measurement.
{"formula": "BaLa2CdO5", "space_group": "I4/mcm", "property": "refractive index and optical absorption", "method": {"name": "r²SCAN by independent particles, moved to HSE06's gap, without excitons, local fields, phonons or spin–orbit coupling", "program": "dft", "known_error": "In our tests on 54 crystals with direct gaps over 1.2 eV, it missed the refractive index measured below the gap by 3% on average, while Abbe numbers were about a quarter too high, and absorption near the edge was often only half the measured."}, "notes": ["r²SCAN misplaces the f levels of La, so the transitions from or to them are unreliable.", "Coordinates of k are in the reciprocal axes of the conventional cell.", "The remaining notes are on the crystal's structure and ground state.", "The gap in r²SCAN is typically 20 to 30% too narrow, by our tests."], "structure": {"cell": {"a": 6.942, "c": 12.258}, "sites": [["Ba", "4a", 0, 0, 0.25], ["La", "8h", 0.1744, 0.6744, 0], ["Cd", "4b", 0, 0.5, 0.25], ["O", "4c", 0, 0, 0], ["O", "16l", 0.1546, 0.6546, 0.3726]], "relaxed_in": "r²SCAN", "starting_structure": "a calculated one from the Alexandria database"}, "values": {"refractive_index_at_long_wavelengths": 2.05, "electronic_permittivity": 4.22, "refractive_index_at_589_nm": 2.1, "refractive_index_at_589_nm_by_polarisation": {"across c": 2.1, "along c": 2.11}, "birefringence_at_long_wavelengths": 0.006, "birefringence_at_589_nm": 0.007, "abbe_number": 32, "onset_of_direct_absorption_at_1_per_μm_eV": 4.43, "onset_above_band_gap_eV": 0.14, "onset_of_direct_absorption_at_10_per_μm_eV": 5.24, "direct_absorption_at_589_nm_per_μm": 0, "efficiency_of_an_ideal_solar_cell_0.5_μm_thick_by_direct_absorption_percent": 0.0}, "ground_state": {"method": "r²SCAN", "program": "dft", "energy_above_hull_meV_per_atom": 52, "magnetic_order": "none"}, "notes_on_the_results": {"notes": ["Every transition is moved up by 0.94 eV, which makes the least direct gap 4.31 eV, as in HSE06. The band gap in HSE06 is 4.28 eV, and without phonons nothing is absorbed between the two.", "The transition across r²SCAN's least direct gap, at the zone-boundary point k = (0, 0, 1), is forbidden or nearly so: its Kane energy 2|p|²/m is under 0.01 eV. The first transition at that point whose mean Kane energy is 1 eV or more lies 0.99 eV higher.", "Some polarisation reaches 1 per μm at 4.38 eV, and at 4.95 eV all of them do, a spread of 0.56 eV. By axis, it is first reached at 4.38 eV across c and 4.95 eV along c.", "Up to 11 eV, the mean ε₂, smoothed by 0.1 eV, has peaks of 5.9 at 6.8 eV and 6.0 at 8.3 eV.", "The onsets share the error of HSE06's gap. In our tests on crystals other than halides to which it gave 4 to 6 eV, HSE06 missed 14 measured band gaps by 0.4 eV on average, nearly always too narrow, and 28 edges of absorption by as much, either way."]}, "run_times": {"this_property": ["HSE06 single point with band energies (18 atoms, 16 k-points, bands at 2 k-points): 22 s on 16 vCPUs (Intel Xeon).", "r²SCAN single point with independent-particle optics (18 atoms, 75 k-points, 201 bands, k·p interpolation between the k-points): 81 s on 4 vCPUs (Intel Xeon).", "r²SCAN single point with independent-particle optics (18 atoms, 75 k-points, 1 k-point for the optics, 89 empty bands): 24 s on 4 vCPUs (Intel Xeon).", "Together these used 13 vCPU-minutes."]}}